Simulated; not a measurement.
{"formula": "ZrI3", "space_group": "Pmmn", "property": "a calculation that gave no result", "of": "relaxed structure and ground state", "method": {"name": "AM05", "program": "VASP 6.6.1", "in_general": "The crystal is relaxed with density functional theory in VASP, a plane-wave PAW code, using AM05, a GGA functional, with spin. DFT starts from a learned potential's guess (PET-MAD or PET-OMat) where that lies near the starting structure, and from the starting structure too where the guess goes far. A few collinear magnetic orders are tried wherever a moment survives, and the relaxation keeps the starting symmetry unless such an order lowers it. All this is at 0 K, for perfectly ordered crystals, without zero-point energy, spin–orbit coupling, a Hubbard U or long-range dispersion forces. VASP gives the energies, forces and stresses, and our own optimiser moves the atoms and the cell, with the stress corrected for the finite cutoff.", "caveats": ["An early structure has it in P6₃/mcm. This is the later one, in Pmmn, with Zr in pairs."]}, "notes": ["Its times may leave out other runs that it had begun."], "structure": {"relaxed_in": null, "starting_structure": "a calculated one from the Materials Project", "before_relaxation": {"space_group": "Pmmn", "origin_choice": 2, "cell": {"a": 6.68, "b": 13.194, "c": 7.6}, "sites": [["Zr", "4f", 0.0178, 0.25, 0.2469], ["I", "2a", 0.25, 0.25, 0.9266], ["I", "2b", 0.25, 0.75, 0.4424], ["I", "4e", 0.25, 0.0904, 0.4076], ["I", "4e", 0.25, 0.595, 0.9081]]}}, "notes_on_the_results": {"notes": ["The electrons did not reach self-consistency."]}, "run_times": {"this_calculation": ["The learned potential PET-MAD, first guess at the structure, which DFT may not use (16 atoms): 13 s on 4 vCPUs (AMD EPYC).", "VASP, AM05 single point (16 atoms, 8 k-points, spin-polarised, light settings): 76 s on 32 vCPUs (AMD EPYC).", "The learned potential PET-OMat, finite-difference Hessian to precondition DFT's relaxation (16 atoms): 13 s on 4 vCPUs (Intel Xeon).", "VASP, AM05 relaxation, with its SCF unconverged, 2 runs (16 atoms, 36 k-points): 3.1 to 4.0 min each on 32 vCPUs (AMD EPYC).", "VASP, check of an input that wasn't run, unfinished: 2 s on 32 vCPUs (AMD EPYC).", "Together these used 4.6 vCPU-hours."]}}